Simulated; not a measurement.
{"formula": "RbAuSe", "space_group": "Pmma", "property": "orbital make-up of the electronic states", "method": {"name": "r²SCAN+rVV10, with Löwdin's projections of the states", "program": "our DFT code", "known_error": "In our tests on 61 crystals, our DFT code and VASP agreed within 0.05 eV on a centre and 1 point on a share nine times in ten, but another choice of orbitals often changes a share by 10 to 60% of itself, and typically moves a centre by 0.1 eV, or by 0.3 for an early metal's d and 0.7 for a metal's p."}, "notes": ["Our DFT code projects the states on free atoms' orbitals, made orthogonal by Löwdin's method, and our own script averages over energy, so counts and shares are approximate.", "A shell's centre is the mean energy of the middle 80% of its filled states, over all its element's atoms, and its marks are the means around their 10% and 90% points. Its count includes its share of the bonds, so a formally empty shell has one too.", "Energies are from the valence-band top, and states are counted down to −12 eV, or −17 for Rb 4p and Se 4p. A shell may have gaps between its marks, so its centre is a mean and needn't be a level. Weight in a distant band can pull a mark far out, and the centre too.", "The shares of the highest filled and the lowest empty state are means over any states that are degenerate with them. Those within 0.3 eV can differ, since a flatter band nearby can outweigh that state.", "These states are calculated without spin–orbit coupling, which would split Au 5d, Rb 4p and Se 4p.", "The remaining notes are on the crystal's structure and ground state.", "The gap in r²SCAN+rVV10 is typically 20 to 30% too narrow, by our tests.", "With spin–orbit coupling a gap in r²SCAN+rVV10 is usually too narrow, so it needn't be nearer the real one than the gap without."], "caution": "Some of these results are doubtful; see the notes after them.", "structure": {"cell": {"a": 5.745, "b": 4.733, "c": 6.86}, "sites": [["Rb", "2e", 0.25, 0, 0.3145], ["Au", "2b", 0, 0.5, 0], ["Se", "2f", 0.25, 0.5, 0.7087]], "relaxed_in": "r²SCAN+rVV10", "starting_structure": "a calculated one from the Alexandria database"}, "values": {"filled_shells": {"Rb 4p": {"electrons_per_atom": 6.0, "centre_eV": -11.37, "lower_mark_eV": -11.5, "upper_mark_eV": -11.2}, "Au 5d": {"electrons_per_atom": 9.6, "centre_eV": -3.8, "lower_mark_eV": -5.2, "upper_mark_eV": -2.3}, "Se 4p": {"electrons_per_atom": 4.9, "centre_eV": -2.43, "lower_mark_eV": -5.4, "upper_mark_eV": -0.8}}, "shares_within_0.3_eV_of_the_valence_band_top_percent": {"Se 4p": 45, "Au 5d": 42, "the rest": 13}, "shares_within_0.3_eV_of_the_conduction_band_bottom_percent": {"Se 4p": 6, "Au 5d": 2, "the rest": 93}, "shares_of_the_highest_filled_state_percent": {"Au 5d": 50, "Se 4p": 35, "the rest": 15}, "shares_of_the_lowest_empty_state_percent": {"the rest": 100}}, "ground_state": {"method": "r²SCAN+rVV10", "program": "our DFT code", "energy_above_hull_meV_per_atom": 5, "magnetic_order": "none"}, "notes_on_the_results": {"notes": ["The highest energy at which Rb 4p holds most of the states is −11.16 eV, and the next band begins 4.80 eV above that.", "The rest of the states lies in shells that aren't named, such as most elements' outer s, or in no orbital, as between the atoms. At the conduction-band bottom it is so large that the named shells are a poor description. Most metals' empty p shells aren't projected on, so their neighbours' counts and shares take in part of that weight.", "The remaining notes are on the crystal's structure and ground state.", "The crystal lies 5 meV per atom above another structure of this formula, a measured one (COD 8103428) in space group Cmcm."]}, "run_times": {"this_property": ["Our DFT code, r²SCAN+rVV10 single point with density of states (6 atoms, 120 k-points, 960-point k-mesh for the density of states): 22 s on 16 vCPUs (Intel Xeon)."]}}